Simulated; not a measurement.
{"formula": "ZrSbSe4", "space_group": "C2/m", "property": "plasma frequency and Fermi velocity", "method": {"name": "r²SCAN+rVV10", "program": "The DFT code and BoltzTraP2 26.3.1", "known_error": "In our tests on 28 metals, its plasma frequencies missed the measured ones by 13% in the median and were mostly too high, most of all in the magnets Fe and FeSn, at 1.7 and 2.6 times the measured."}, "notes": ["BoltzTraP2 interpolated the bands from 396 irreducible k-points. The sums over the Fermi surface are at 300 K, without spin–orbit coupling. The plasma frequency is Drude's, unscreened. All electrons are taken to have one mean free path λ, which isn't calculated. Correlations that make electrons heavier are left out."], "structure": {"cell": {"a": 12.607, "b": 3.807, "c": 6.781, "beta": 99.13}, "sites": [["Zr", "2a", 0, 0, 0], ["Sb", "2d", 0, 0.5, 0.5], ["Se", "4i", 0.1278, 0, 0.3607], ["Se", "4i", 0.3753, 0, 0.128]], "relaxed_in": "r²SCAN+rVV10", "starting_structure": "a calculated one from the Alexandria database"}, "values": {"plasma_frequency_eV": 2.68, "rms_fermi_velocity_1e5_m_per_s": 4.51, "resistivity_times_mean_free_path_1e-16_ohm_m2": 34.2, "lowest_plasma_frequency_eV": 1.04, "highest_plasma_frequency_eV": 3.68, "resistivity_times_mean_free_path_along_best_axis_1e-16_ohm_m2": 20.6, "resistivity_times_mean_free_path_along_worst_axis_1e-16_ohm_m2": 149}, "ground_state": {"method": "r²SCAN+rVV10", "program": "dft", "energy_above_hull_meV_per_atom": 69, "magnetic_order": "none"}, "notes_on_the_results": {"notes": ["The plasma frequency is 3.68 eV along c, 2.63 along b and 1.04 normal to the bc plane, with a root mean square of 2.68. On their own k-mesh, these sums have 0.36 states per eV and atom at the Fermi level.", "The resistivity times λ is 20.6 × 10⁻¹⁶ Ω m² along c, 30.7 along b and 149 normal to the bc plane, with a harmonic mean of 34.2."]}, "run_times": {"this_property": ["r²SCAN+rVV10 single point with band energies, 3 runs (6 atoms, 288 k-points): from 11 s (bands at 121 k-points) to 13 s (bands at 396 k-points) on 16 vCPUs (AMD EPYC), summing to 36 s.", "BoltzTraP2, band interpolation and Boltzmann transport, 2 runs (6 atoms, 3 bands): 4 s (121 irreducible k-points) and 5 s (396 irreducible k-points) on 4 vCPUs (AMD EPYC).", "Together these used 10 vCPU-minutes."]}}